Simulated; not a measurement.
{"step": "AlH2* → AlH* + H*", "face": "NiAl(100)", "about": "Part of a network of reactions for the thermal atomic layer deposition of NiAl on itself. The slab was cut from the crystal at rev-vdW-DF2's lattice (a = 2.881 Å), and is 8.6 Å thick, with its lowest 57% of atoms held and Al outermost. In rev-vdW-DF2 its surface energy is 26% above that of the lowest face that was tried, (110), at chemical potentials midway between those of the film's equilibria with its two neighbouring solids. In rev-vdW-DF2's tests of this slab with Cl, CO and an adatom, a finer k-mesh than the energies' moved an energy of adsorption by up to 0.02 eV (1.4%), a wider cell (where the site was the same) by 0.007 eV (0.4%), and more held layers by 0.03 eV (1.9%), where the percentages are of those energies' mean size.", "method": "Plane-wave PAW DFT in our DFT code. rev-vdW-DF2 made the structures and vibrations, from starts that learned potentials proposed, and r²SCAN+rVV10, optB88-vdW and RPBE are single points on those structures. optB88-vdW is close kin to rev-vdW-DF2, so their agreement shows little, and RPBE has no dispersion, so it binds large fragments too weakly. A star marks what is adsorbed. Each fragment is alone in its cell on a clean face, where a film that grows is crowded and rough. Energies are electronic, with no zero-point energy unless they say so. The slab is Al48Ni36, with its lowest 48 atoms held, in a cell of 1.00 nm² by 25 Å, with a dipole correction. Its k-mesh is 2×2 shifted for structures and 3×3 shifted for energies, which are extrapolated from a Gaussian smearing of 0.2 eV. Each energy had a search for lower electronic states. rev-vdW-DF2's also tested for a magnet, and the other methods have spin only where it found one. Wavenumbers are with the slab held still, so by the reduced mass the stretch of a bond to one of its atoms is too low, by up to about half where that atom is much the lighter. Reactants and products are each at their lowest found, and apart, from runs that aren't among those timed here. Atoms count as bonded within 1.22 times the sum of their covalent radii plus 0.1 Å, and hollows of different stacking aren't told apart.", "search": "The learned potential PET-MAD began 18 scans and 40 guesses with the bonds half made, and refined the lowest, which it also tried at 24 other places. Another learned potential climbed from 32 copies of the lowest tops. DFT tried 3 of the lowest paths, and a lower one may exist. Moves between sites and conformers are taken to be faster than the step. One calculator jumped between all these structures, which is the likely cause of any warning on its trajectory's energy.", "known_errors": ["Against 15 barriers of small molecules on Ru, Rh, Ir and NiAl, derived from measurements (three are those of functionals that match molecular beams, one of them RPBE), the mean absolute error was 0.41 eV (46% of the mean size) in rev-vdW-DF2, 0.50 (55%) in r²SCAN+rVV10, 0.35 (39%) in optB88-vdW and 0.16 (18%) in RPBE. On average rev-vdW-DF2 put the 7 from the gas 0.56 eV (77%) too low, the 5 splittings on the surface 0.29 eV (31%) too low and the 3 recombinations 0.28 eV (22%) too high. In rev-vdW-DF2, 29 differences between them of over 0.2 eV (0.87 on average) were 58% off, and 86% had the right sign. So rev-vdW-DF2 missed our pass mark (0.2 eV and 25%, with differences under 50% off and 85% right in sign). RPBE met it. Trends between faces are barely tested. No measured case had a halogen, a precursor or a large ligand, or was on Mo or a silicide.", "In all 26 whole reactions that were checked against tabulated enthalpies (of metal halides, carbonyls and RuO₄), all four methods put the way from the gaseous precursor to the film too far uphill, by a mean 1.6 to 1.9 eV a molecule (47% to 57% of the mean size). Their spread doesn't show this error, and how it's shared among the steps is unknown.", "A random 162 steps were searched again on PET-MAD alone, about three times as hard and from another seed. In rev-vdW-DF2 its top was over 0.1 eV lower (about 14% of a typical barrier) in 24, and that much higher in 11. Only 10 of the lower ones were converged saddles that lead to the products, and those were at most 0.5 eV lower.", "As a test of the program alone, VASP made r²SCAN+rVV10 single points on the same structures for 1099 steps of smaller fragments without spin. Its barriers differed from our DFT code's by a mean 0.004 eV (0.6% of their mean size), and by at most 0.03."], "outcome": "The top is a saddle that was converged on DFT's forces, with a negative curvature along its mode. DFT relaxations from its two sides gave the structures before and after it. Those could stop at 0.05 eV/Å, so either may be a shelf and no true minimum.", "top_above_the_reactants_eV": {"rev-vdW-DF2": 0.29, "r²SCAN+rVV10": 0.37, "optB88-vdW": 0.31, "RPBE": 0.41, "range": "0.12 eV, 35% of their mean size (0.08 eV without RPBE)"}, "reaction_energy_eV": {"rev-vdW-DF2": -0.29, "r²SCAN+rVV10": -0.25, "optB88-vdW": -0.33, "RPBE": -0.35, "range": "0.10 eV, 33% of their mean size (0.08 eV without RPBE)", "signs": "agree"}, "rates": {"about": "By transition-state theory, at kT/h over the highest in free energy of the top and the two sides, with no tunnelling, diffusion or count of equivalent paths. Where two fragments meet, a constant is per site, and is to be multiplied by both coverages. The adsorbate's atoms vibrate harmonically on a rigid slab, with imaginary modes and those under 50 cm⁻¹ raised to that, which understates the entropy of what is loosely bound.", "°C": [200, 300, 400], "forward": {"rev-vdW-DF2_zero_point_change_to_the_top_eV": -0.04, "rev-vdW-DF2_prefactor_over_the_top_at_300_°C_per_s": "4.3e+12", "log10_rate_constant_per_s": {"rev-vdW-DF2": [9.9, 10.4, 10.7], "r²SCAN+rVV10": [9.1, 9.7, 10.2], "optB88-vdW": [9.7, 10.2, 10.6], "RPBE": [8.6, 9.3, 9.8], "range": [1.3, 1.1, 0.9], "range_without_RPBE": [0.8, 0.7, 0.5]}}, "backward": {"rev-vdW-DF2_zero_point_change_to_the_top_eV": -0.02, "rev-vdW-DF2_prefactor_over_the_top_at_300_°C_per_s": "4.6e+12", "log10_rate_constant_per_s": {"rev-vdW-DF2": [6.6, 7.7, 8.4], "r²SCAN+rVV10": [6.2, 7.3, 8.1], "optB88-vdW": [6.0, 7.2, 8.0], "RPBE": [4.7, 6.1, 7.1], "range": [1.9, 1.6, 1.3], "range_without_RPBE": [0.6, 0.5, 0.4]}}}, "in_rev-vdW-DF2": {"apart": {"AlH2*": "Al to 4 Al; H to 1 Al", "AlH*": "Al to 4 Al", "H*": "H to 1 Al"}, "along_the_path": {"before": {"eV_against_the_top_on_the_structures_mesh": -0.2, "parting_Al1–H3_Å": 1.99, "bonded": "Al to 4 Al; H to 1 Al (×2)"}, "top": {"eV_against_the_top_on_the_structures_mesh": 0.0, "parting_Al1–H3_Å": 2.9, "bonded": "Al to 4 Al; H to 1 Al (×2)"}, "after": {"eV_against_the_top_on_the_structures_mesh": -0.38, "parting_Al1–H3_Å": 4.52, "bonded": "Al to 4 Al; H to 1 Al (×2)"}}, "at_the_top": {"bonds_to_the_slab_Å": {"Al1–Al(s)": [2.66, 2.66, 2.73, 2.83], "H2–Al(s)": [1.7], "H3–Al(s)": [1.66]}, "own_bonds_Å": {"Al1–H2": 1.81}, "bader_charge_e": -1.15, "bader_charges_e": {"Al1": 0.43, "H2": -0.84, "H3": -0.73}, "work_function_eV": {"clean": 4.22, "with_it": 4.35}, "largest_move_of_a_slab_atom_Å": 0.15, "wavenumbers_cm-1": "418i 181 191 194 515 548 1050 1358 1516", "structure_Å": "Al1 0.00 0.00 1.79; H2 -1.78 -0.35 1.66; H3 2.87 -0.03 1.42; Al(s) -0.30 2.07 0.14; Al(s) 2.15 0.44 0.00; Al(s) -2.02 -0.37 -0.02; Al(s) 0.51 -1.99 0.10"}}, "run_times": ["a search for a fragment's poses with the learned potential PET-MAD (87 atoms): 142 s on 16 vCPUs (AMD EPYC).", "a search for a step's saddles with the learned potential PET-MAD (87 atoms): 568 s on 16 vCPUs (AMD EPYC).", "rev-vdW-DF2 search for a saddle and its ends in our DFT code, with the learned potential PET-MAD choosing the steps (87 atoms): 450 s on 16 vCPUs (AMD EPYC).", "rev-vdW-DF2 relaxation of a slab in our DFT code (84 atoms): 53 s on 16 vCPUs (Intel Xeon).", "rev-vdW-DF2 single point on a slab in our DFT code, with a search for lower electronic states, 3 runs (84 to 87 atoms): 25 to 516 s each on 16 vCPUs (AMD EPYC, Intel Xeon).", "r²SCAN+rVV10 single point on a slab in our DFT code, with a search for lower electronic states, 2 runs (84 to 87 atoms): 107 to 214 s each on 16 vCPUs (AMD EPYC, Intel Xeon).", "optB88-vdW single point on a slab in our DFT code, with a search for lower electronic states, 2 runs (84 to 87 atoms): 37 to 75 s each on 16 vCPUs (AMD EPYC).", "RPBE single point on a slab in our DFT code, with a search for lower electronic states, 2 runs (84 to 87 atoms): 58 to 88 s each on 16 vCPUs (Intel Xeon).", "searches for saddles and their ends with a learned potential, and not DFT (87 atoms): 17 s on one shared H100.", "rev-vdW-DF2 force constants of an adsorbate by finite differences in our DFT code (87 atoms): 500 s on 16 vCPUs (Intel Xeon)."]}